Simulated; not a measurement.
{"formula": "SrTi2O5", "space_group": "Cmcm", "property": "Seebeck coefficient against doping and temperature", "of": {"carriers": "electrons"}, "method": {"name": "Boltzmann equation at a constant relaxation time, on r²SCAN's bands with spin–orbit coupling", "program": "The DFT code and BoltzTraP2 26.3.1", "known_error": "In our only tests with gaps over 1 eV in r²SCAN, on three oxides and TiCoSb, whose gaps reach 2.2 eV, it fell short of all 14 measured coefficients, typically by a third. Our checks add no k-points between the lines that a note describes, so a value can occasionally be off by several times what they show, above all where many bands cross near an edge, as in a supercell."}, "notes": ["Each mass is that of one parabolic band with as many electrons and the same conductivity or Seebeck coefficient.", "While one sign of carrier conducts, the coefficient depends on how the relaxation time changes with energy, and not on its length. The second set of values has scattering in proportion to the density of states, which in doped crystals missed measurements by more, nearly always falling short, and sometimes had the wrong sign.", "Doping only moves the Fermi level in the static crystal's bands, which is crude at 10²¹ per cm³. Phonon drag and polarons are left out, and whether the crystal can be so doped or so heated isn't calculated.", "The remaining notes are on the crystal's structure and ground state.", "The gap in r²SCAN is typically 20 to 30% too narrow, by our tests."], "caution": "Some of these results are doubtful; see the notes after them.", "values": {"net_doping_per_cm3": [1e+18, 1e+19, 1e+20, 1e+21], "seebeck_coefficient_microvolt_per_K": {"300 K": [-652, -454, -261, -85], "600 K": [-734, -536, -339, -152], "900 K": [-786, -588, -390, -199]}, "seebeck_coefficient_with_scattering_by_density_of_states_microvolt_per_K": {"300 K": [-581, -384, -198, -51], "600 K": [-679, -481, -285, -102], "900 K": [-736, -538, -340, -152]}, "seebeck_coefficient_by_axis_microvolt_per_K": {"a": {"300 K": [-664, -466, -272, -88], "600 K": [-739, -541, -343, -153], "900 K": [-785, -587, -389, -196]}, "b": {"300 K": [-598, -401, -216, -119], "600 K": [-763, -565, -372, -210], "900 K": [-834, -636, -439, -251]}, "c": {"300 K": [-630, -432, -240, -74], "600 K": [-718, -520, -323, -140], "900 K": [-782, -584, -387, -202]}}, "conductivity_over_relaxation_time_1e18_per_ohm_m_s": {"300 K": [0.013, 0.13, 1.3, 11], "600 K": [0.0096, 0.096, 0.94, 8.0], "900 K": [0.0072, 0.072, 0.71, 6.4]}, "conductivity_over_relaxation_time_by_axis_1e18_per_ohm_m_s": {"a": {"300 K": [0.027, 0.27, 2.7, 24], "600 K": [0.021, 0.21, 2.0, 18], "900 K": [0.016, 0.16, 1.6, 14]}, "b": {"300 K": [0.0011, 0.011, 0.094, 0.57], "600 K": [0.00072, 0.0071, 0.07, 0.64], "900 K": [0.00066, 0.0066, 0.065, 0.64]}, "c": {"300 K": [0.012, 0.12, 1.1, 7.6], "600 K": [0.0073, 0.072, 0.7, 5.5], "900 K": [0.0052, 0.052, 0.51, 4.4]}}, "fermi_level_above_the_conduction_band_bottom_eV": {"300 K": [-0.13, -0.07, 0.0, 0.09], "600 K": [-0.32, -0.2, -0.08, 0.06], "900 K": [-0.54, -0.36, -0.19, 0.01]}, "conductivity_mass_in_electron_masses": {"300 K": [2.1, 2.1, 2.2, 2.7], "600 K": [2.9, 2.9, 3.0, 3.5], "900 K": [3.9, 3.9, 4.0, 4.4]}, "seebeck_mass_in_electron_masses": {"300 K": [3.4, 3.4, 3.5, 3.0], "600 K": [3.2, 3.2, 3.2, 3.1], "900 K": [3.2, 3.2, 3.2, 3.2]}, "highest_power_factor_over_relaxation_time_1e10_W_per_m_K2_s": {"300 K": 11, "600 K": 19, "900 K": 25}, "doping_at_that_power_factor_per_cm3": {"300 K": 3e+20, "600 K": 7e+20, "900 K": 1e+21}, "seebeck_coefficient_at_that_power_factor_microvolt_per_K": {"300 K": -164, "600 K": -178, "900 K": -199}, "gap_of_these_bands_eV": 2.75}, "structure": {"cell": {"a": 3.873, "b": 10.052, "c": 10.027}, "sites": [["Sr", "4c", 0, 0.0734, 0.25], ["Ti", "8f", 0, 0.3614, 0.059], ["O", "4c", 0, 0.3181, 0.25], ["O", "8f", 0, 0.1734, 0.5327], ["O", "8f", 0, 0.4581, 0.6104]], "relaxed_in": "r²SCAN", "starting_structure": "a calculated one from the Alexandria database"}, "ground_state": {"method": "r²SCAN", "program": "dft", "energy_above_hull_meV_per_atom": 65, "magnetic_order": "none"}, "notes_on_the_results": {"notes": ["The bands have a gap of 2.75 eV, against a gap of 2.75 eV without spin–orbit coupling.", "Within 0.3 eV of their bottom, the conduction bands have minima at Γ (one valley) and at the zone-boundary point k = (0, 1, 0.5) (one valley, 0.10 eV higher). Here k is in the reciprocal axes of the conventional cell. Valleys with a barrier of under 15 meV between them count as one. Where two bands cross, the interpolation can make the crossing look like a valley.", "The sums count the calculated bands' states within 1.2 eV of the band edges, with BoltzTraP2's limit on the Fermi function's argument (fd._FD_XMAX) set to 60. For the second set, our script finds the mean squared velocity at each energy in bins of 0.005 meV, on up to eight randomly shifted k-meshes.", "BoltzTraP2 interpolated the bands from 1,269 k-points that symmetry leaves distinct, and misses further points near the edges by about 1 meV. The crystal's lattice planes lie up to 10.0 Å apart, so each k-point near a band edge was put on a line of 16 across the zone, at right angles to those planes. As a check, the sums were repeated with lines of half as many, and with a Fourier series that is smoother from one line to the next, each time with other random shifts. That changes the given tables of Seebeck coefficients and conductivities by 2% or less, with a coefficient's size taken as at least 86 μV/K and at most 500.", "The values without an axis are for grains of all orientations side by side. It can conduct under 5% as well along b as it does at best, so the coefficient there is of little use.", "The highest power factor is sought among the dopings of 10¹⁷ to 10²¹ per cm³ that give the coefficient the carriers' own sign, and leave the Fermi level within 0.5 eV of the gap. At 900 K it is still rising at one of those limits.", "The remaining notes are on the crystal's structure and ground state.", "Another structure of this formula, one built by analogy with a form of BaTi₂O₅, in space group C2, lies 53 meV per atom below the crystal."]}, "run_times": {"this_property": ["r²SCAN+SOC single point with band energies, 3 runs (16 atoms, 48 k-points): from 15 s (bands at 50 k-points) to 40 s (bands at 127 k-points) on 16 vCPUs (AMD EPYC), summing to 74 s.", "r²SCAN+SOC single point with band energies, 5 runs (16 atoms, 48 k-points): from 39 s to 2.3 min (both of those: bands at 210 k-points) on 16 vCPUs (Intel Xeon), summing to 7.9 min.", "BoltzTraP2, band interpolation and Boltzmann transport, 3 runs (16 atoms, 17 bands): from 42 s (665 irreducible k-points) to 47 s (1,269 irreducible k-points) on 4 vCPUs (AMD EPYC), summing to 2.2 min.", "BoltzTraP2, band interpolation and search for valleys (16 atoms, 17 bands, 226 irreducible k-points): 3 s on 4 vCPUs (Intel Xeon).", "Together these used 2.6 vCPU-hours."]}}